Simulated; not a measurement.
{"formula": "Fe3O3(PO4)", "space_group": "R3m", "property": "orbital make-up of the electronic states", "method": {"name": "r²SCAN+U (U = 2.5 eV on Fe), with Löwdin's projections of the states", "program": "our DFT code", "known_error": "In our tests on eleven compounds of Cr to Ni, VASP's U, which acts on other orbitals than our DFT code's, gave the d states 1 to 9 points more of the valence edge, in one made the lowest empty state another band's, and moved the d states' centre up by up to 0.4 eV and the anion's p down by up to 0.6 in the five where those were compared, while another choice of orbitals often changes a share by 10 to 60% of itself."}, "notes": ["Our DFT code projects the states on free atoms' orbitals, made orthogonal by Löwdin's method, and our own script averages over energy, so counts and shares are approximate.", "A shell's centre is the mean energy of the middle 80% of its filled states, over all its element's atoms, and its marks are the means around their 10% and 90% points. Its count includes its share of the bonds, so a formally empty shell has one too.", "What a shell has below the lowest energy that is counted, as in the 2s bands of N, O and F, is left out, so its count can be short.", "Energies are from the valence-band top, and states are counted down to −12 eV. A shell may have gaps between its marks, so its centre is a mean and needn't be a level. Weight in a distant band can pull a mark far out, and the centre too.", "The U lowers the filled states of the shell that it acts on and raises the empty ones, so these figures depend on its size.", "The shares of the highest filled and the lowest empty state are means over any states that are degenerate with them. Those within 0.3 eV can differ, since a flatter band nearby can outweigh that state.", "The rest of the states lies in shells that aren't named, such as most elements' outer s, or in no orbital, as between the atoms. Most metals' empty p shells aren't projected on, so their neighbours' counts and shares take in part of that weight.", "The remaining notes are on the crystal's structure and ground state.", "In our tests on oxides, the gap in r²SCAN with a U missed measured ones by 0.5 eV on average, and was about as often too wide as too narrow.", "r²SCAN+U can choose the wrong magnetic order, or give one to a crystal that really has none."], "values": {"filled_shells": {"Fe 3d": {"electrons_per_atom": 5.7, "centre_eV": -5.29, "lower_mark_eV": -6.9, "upper_mark_eV": -1.5}, "P 3p": {"electrons_per_atom": 1.0, "centre_eV": -5.36, "lower_mark_eV": -7.3, "upper_mark_eV": -2.6}, "O 2p": {"electrons_per_atom": 5.1, "centre_eV": -2.84, "lower_mark_eV": -6.6, "upper_mark_eV": -0.6}}, "shares_within_0.3_eV_of_the_valence_band_top_percent": {"O 2p": 81, "Fe 3d": 16, "the rest": 2}, "shares_within_0.3_eV_of_the_conduction_band_bottom_percent": {"Fe 3d": 92, "O 2p": 6, "the rest": 2}, "shares_of_the_highest_filled_state_percent": {"O 2p": 80, "Fe 3d": 18, "the rest": 2}, "shares_of_the_lowest_empty_state_percent": {"Fe 3d": 93, "O 2p": 3, "P 3p": 1, "the rest": 3}}, "structure": {"cell": {"a": 8.03, "c": 6.871}, "sites": [["Fe", "9b", 0.1298, 0.8702, 0], ["P", "3a", 0, 0, 0.5922], ["O", "3a", 0, 0, 0.8223], ["O", "9b", 0.2066, 0.7934, 0.7745], ["O", "9b", 0.2283, 0.7717, 0.1966]], "relaxed_in": "r²SCAN+U (U = 2.5 eV on Fe)", "starting_structure": "a measured one from the Crystallography Open Database"}, "ground_state": {"method": "r²SCAN+U", "program": "our DFT code", "energy_above_hull_meV_per_atom": 6, "magnetic_order": "antiferromagnetic"}, "run_times": {"this_property": ["Our DFT code, r²SCAN+U single point with density of states (22 atoms, 4×4×4 k-mesh, 9×9×9 k-mesh for the density of states, spin-polarised): 22 s on 16 vCPUs (AMD EPYC)."]}}